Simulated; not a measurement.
{"conductor": "CoSi2 (fluorite)", "grain_boundary": "asymmetric 61.9° boundary (1 -5 5)/(-7 -1 1) (Σ17)", "guest": "C", "series": ["3.96 guests per nm² at the asymmetric 61.9° boundary (1 -5 5)/(-7 -1 1) (Σ17) of CoSi2 (fluorite)"], "method_of_the_energies": "Plane-wave PAW DFT in our DFT code, at 0 K, without vibrations or spin–orbit coupling. The periodic cell has 242 atoms, and two boundaries about 15 Å apart, which an inversion makes alike. r²SCAN relaxed its atoms (to 0.015 eV/Å, on a coarser mesh, and without the program's test for saddles) and its third vector. The energies are single points on a mesh of 20 k-points in the whole zone, in a single layer along the normal, with a Gaussian smearing of 0.15 eV extrapolated to none, and with the search for lower electronic states on. Those in PBEsol and RPBE are on r²SCAN's structures, scaled evenly to each method's own bulk volume. The plane waves fade out smoothly around 540 eV in r²SCAN, 510 eV in PBEsol and 510 eV in RPBE. The segregation energy is the mean cost of moving a guest to the boundary from the perfect crystal, so a negative one favours the boundary. In the perfect crystal the guest is taken as an added atom, and has the lowest of 8 forms that r²SCAN relaxed, in holes that a learned potential proposed, or from starts based on forms that our separate searches had found in other cells. That cell is fixed, and has 144 sites and 80 k-points. Any of the host's formula units that are gained or lost count at the bulk's energy. The clean boundary has the same cutoffs and k-points.", "method_of_the_resistance": "Landauer transmission at zero bias between two semi-infinite perfect crystals, from plane-wave PAW DFT in our DFT code, in r²SCAN, PBEsol and LAK (the meta-GGA of Lebeda, Aschebrock and Kümmel), all on one structure. The junction's potential comes from a slab of 361 atoms, with about 15 Å or more of each crystal, k-points that span 38 Å or more, a Gaussian smearing of 0.1 eV and no search for lower electronic states. Each crystal's potential comes from a bulk run of its own. The plane waves fade out smoothly around 540 eV in r²SCAN, 510 eV in PBEsol and 570 eV in LAK. The conductance per area, G, is averaged over the electrons' energies at 300 K, with the atoms at rest, and is summed over 58 inequivalent k-points in r²SCAN, on a fixed mesh of 14×8. With G₁ and G₂ the perfect crystals' ballistic conductances, the specific resistance is 1/G − (1/G₁ + 1/G₂)/2, a formula that takes the arriving electrons' directions to be randomised. 1 fΩ m² is 10⁻¹⁵ Ω m². The junction is one boundary of the periodic cell, cut midway to the next on each side, and not relaxed again. The program's second, refined self-consistent run was left out.", "structure_found_by": "The clean boundary is the lowest that r²SCAN relaxed after a search on learned potentials. Each of its repeats was given 4 guests. 4 independent searches, and one more from their best, made 7,629 trials on the learned PET-MAD-XS, many with annealing, that varied the guests' places and the host's atoms. The learned PET-MAD ranked the best, and another learned potential annealed the lowest again. r²SCAN relaxed 21 candidates, and this is the lowest that ended soundly, as the relaxation's mesh ranked them. No larger repeat was tried, and the search kept the boundary to a layer about 10 Å thick. The host could rebuild, so the added resistance includes any change of the host's own form, and the segregation energy any gain that the clean boundary's search had missed.", "tests": "For three lone O and C atoms at such boundaries in Ru and Cu, finer meshes at the boundary changed the segregation energy by at most 0.025 eV (2.5%). A finer sum over k-points, with 15 Å of each crystal in place of 11, changed the added resistance by at most 3% of itself. Thicker grains weren't tested with a guest. Without one, grains about 1.7 times as thick changed the resistance by 7% in MoSi2, by 4% in Cu and by under 2% in seven other conductors. On 15 ordered grain boundaries in 11 conductors, 25 Å of each crystal in the slab changed the resistance by at most 0.5%. As a second code, SIESTA with TBtrans repeated 21 of our smaller general boundaries and faults in PBEsol, on the same structures and by the same formula. Of those, 9 had guests, and all were drawn at random. Our DFT code's whole resistance differed from SIESTA's by a median 0.9%, and by at most 19%.", "lab_check": "We found no usable measurement of what a known amount of an impurity adds to a boundary's resistance. On elemental metals' clean boundaries this method missed its lab check, as in earlier studies, since real polycrystals resisted up to several times as much. These energies haven't been compared with measurements.", "geometry": {"chosen": "At random, from the boundaries with unlike planes on the two sides that fit a small periodic cell, are turned by over 15° and lie over 10° from a symmetric one, leaving out those near Σ3 to Σ11. It stands for a general boundary, but isn't a draw from a real film's.", "lower grain": {"plane": "(1 -5 5)", "along_x": "[0 -1 -1]"}, "upper grain": {"plane": "(-7 -1 1)", "along_x": "[0 -1 -1]"}, "disorientation_deg": 61.9, "that_smallest_equivalent_rotation's_axis_from_the_boundary's_normal_deg": 37, "sigma": 17, "largest_strain_of_either_grain_in_the_plane_percent": 0.0, "r²SCAN_lattice_constants_A": [5.316, 5.316, 5.316]}, "doubts": ["Some of these results are doubtful; see the notes after them."], "guests_per_nm2": 3.96, "segregation_energy_eV": {"r²SCAN": -1.22, "PBEsol": -1.0, "RPBE": -1.22}, "resistance": {"r²SCAN": {"specific_resistance_fOhm_m2": 2.1, "conductance_per_fOhm_m2": 0.2977, "perfect_crystal's_ballistic_conductance_per_fOhm_m2": {"lower grain": 0.8, "upper grain": 0.792}, "percent_of_channels_reflected": {"lower grain": 62.8, "upper grain": 62.4}, "percent_that_must_reflect_for_want_of_a_channel_at_the_same_wavevector_of_this_cell": {"lower grain": 6.0, "upper grain": 5.0}, "change_in_the_resistance_on_every_other_k_point_percent": 1.1}, "PBEsol": {"specific_resistance_fOhm_m2": 2.01, "conductance_per_fOhm_m2": 0.307, "perfect_crystal's_ballistic_conductance_per_fOhm_m2": {"lower grain": 0.806, "upper grain": 0.801}, "percent_of_channels_reflected": {"lower grain": 61.9, "upper grain": 61.7}, "percent_that_must_reflect_for_want_of_a_channel_at_the_same_wavevector_of_this_cell": {"lower grain": 6.0, "upper grain": 5.0}, "change_in_the_resistance_on_every_other_k_point_percent": -0.2}, "LAK": {"specific_resistance_fOhm_m2": 2.19, "conductance_per_fOhm_m2": 0.2893, "perfect_crystal's_ballistic_conductance_per_fOhm_m2": {"lower grain": 0.796, "upper grain": 0.784}, "percent_of_channels_reflected": {"lower grain": 63.6, "upper grain": 63.1}, "percent_that_must_reflect_for_want_of_a_channel_at_the_same_wavevector_of_this_cell": {"lower grain": 6.0, "upper grain": 5.0}, "change_in_the_resistance_on_every_other_k_point_percent": 2.0}}, "its_range_across_methods_as_percent_of_their_mean": 8.5, "resistivity_that_one_such_boundary_across_a_line_every_10_nm_would_add_uOhm_cm": {"r²SCAN": 21.0, "PBEsol": 20.1, "LAK": 21.9}, "the_clean_boundary": {"r²SCAN_energy_J_m2": 1.13, "specific_resistance_fOhm_m2": {"r²SCAN": 2.97, "PBEsol": 2.86, "LAK": 3.09}}, "added_resistance": {"fOhm_m2": {"r²SCAN": -0.86, "PBEsol": -0.85, "LAK": -0.9}, "as_percent_of_the_clean": {"r²SCAN": -29.1, "PBEsol": -29.6, "LAK": -29.1}, "agreement": "Every method has the resistance fall.", "fOhm_m2_on_every_other_k_point": {"r²SCAN": -0.89, "PBEsol": -0.9, "LAK": -0.89}}, "the_boundary": {"about": "In r²SCAN, against the perfect crystal with as many atoms. An atom is disturbed if its dozen or so nearest neighbours lie, as a root mean square, over 0.23 Å from their places on either side, where one of the wrong element counts as missing. Those counts, the distances and the holes are of the host's atoms alone. A guest's neighbours reach to 1.25 times its shortest bond to another element, allowing for the atoms' sizes.", "guests": [{"height_over_the_boundary's_plane_A": -0.5, "neighbours_A": [["Si", 1.84], ["Si", 1.9], ["Si", 1.92], ["Co", 1.95], ["Co", 2.06]], "Voronoi_volume_A3": 9.3, "Bader_charge_e": -2.44}, {"height_over_the_boundary's_plane_A": -0.7, "neighbours_A": [["C", 1.42], ["Si", 1.84], ["Si", 1.87], ["Si", 1.97]], "Voronoi_volume_A3": 10.3, "Bader_charge_e": -1.85}, {"height_over_the_boundary's_plane_A": -0.7, "neighbours_A": [["C", 1.42], ["Si", 1.9], ["Si", 1.93], ["Co", 1.99], ["Co", 2.14]], "Voronoi_volume_A3": 9.9, "Bader_charge_e": -1.44}, {"height_over_the_boundary's_plane_A": -0.7, "neighbours_A": [["C", 1.42], ["C", 1.42], ["Co", 1.89], ["Co", 2.06], ["Si", 2.1]], "Voronoi_volume_A3": 8.5, "Bader_charge_e": -0.49}], "the_guest_in_the_bulk": {"sort": "an added atom, 0.3 Å from a site of Co, which leaves 1 Co over 1 Å from any site", "neighbours_A": [["Si", 2.09], ["Si", 2.11], ["Si", 2.11], ["Si", 2.11], ["Si", 2.24], ["Si", 2.59], ["Si", 2.59]], "Voronoi_volume_A3": 10.4, "Bader_charge_e": -2.29}, "with_the_guests": {"repeat's_area_A2": 100.9, "excess_volume_A3_per_A2": 0.38, "disturbed_atoms_per_nm2": 54.5, "thickness_of_their_layer_A": 7.2, "change_in_pairs_within_2.48_A_per_nm2": {"Si–Si": 5.0, "Si–Co": -17.8, "Co–Co": 0.0}, "shortest_distances_A": {"Si–Si": {"here": 2.34, "in_the_bulk": 2.66}, "Si–Co": {"here": 2.14, "in_the_bulk": 2.3}, "Co–Co": {"here": 2.54, "in_the_bulk": 3.76}}, "roomiest_hole's_distance_to_its_atoms_A": {"here": 2.48, "in_the_bulk": 2.3}}, "clean": {"repeat's_area_A2": 100.9, "excess_volume_A3_per_A2": 0.18, "disturbed_atoms_per_nm2": 66.4, "thickness_of_their_layer_A": 9.1, "change_in_pairs_within_2.48_A_per_nm2": {"Si–Si": 5.9, "Si–Co": -12.9, "Co–Co": 0.0}, "shortest_distances_A": {"Si–Si": {"here": 2.29, "in_the_bulk": 2.66}, "Si–Co": {"here": 2.17, "in_the_bulk": 2.3}, "Co–Co": {"here": 2.54, "in_the_bulk": 3.76}}, "roomiest_hole's_distance_to_its_atoms_A": {"here": 2.3, "in_the_bulk": 2.3}}}, "structure": {"repeat_in_the_plane_A": [[7.5173, 0.0, 0.0], [1.8793, 13.4211, 0.0]], "lower_crystal": {"fills_the_heights_below_A": 0.0, "vectors_A": [[-3.7586, 0.0, 0.0], [-1.8793, -13.4211, 0.0], [0.0, 5.2632, 0.7443]], "atoms_A": [["Co", 11.276, 10.79, -0.372], ["Si", 9.397, 12.105, -0.186], ["Si", 5.638, 14.737, 0.186]]}, "atoms_between_A": [["Si", 7.518, 1.363, 0.218], ["Si", 3.756, 1.355, 0.219], ["Co", 5.633, 2.688, 0.449], ["Co", 1.879, 2.692, 0.451], ["Si", 3.755, 4.001, 0.639], ["Si", 7.512, 3.998, 0.64], ["Si", 3.757, 6.562, 0.968], ["Si", 7.517, 6.559, 0.973], ["Co", 1.876, 7.861, 1.104], ["Co", 5.64, 7.863, 1.116], ["Si", 3.759, 9.194, 1.224], ["Si", 7.515, 9.205, 1.243], ["Si", 3.771, 11.845, 1.55], ["Si", 7.525, 11.828, 1.564], ["Co", 1.888, 13.136, 1.816], ["Co", 5.646, 13.132, 1.829], ["Si", 5.644, 1.011, 2.011], ["Si", 1.887, 1.018, 2.02], ["Si", 5.633, 3.699, 2.477], ["Si", 1.876, 3.699, 2.488], ["Co", 7.502, 5.052, 2.781], ["Co", 3.754, 5.062, 2.793], ["Si", 1.857, 6.394, 2.893], ["Si", 5.627, 6.395, 2.896], ["Si", 1.868, 9.001, 3.067], ["Si", 5.65, 8.996, 3.089], ["Co", 3.775, 10.308, 3.23], ["Co", 7.527, 10.309, 3.292], ["Si", 1.953, 11.592, 3.442], ["Si", 5.618, 11.587, 3.488], ["Si", 7.543, 0.681, 3.899], ["Si", 3.773, 0.68, 3.901], ["Co", 5.655, 1.971, 4.06], ["Co", 1.896, 1.96, 4.093], ["Si", 3.765, 3.222, 4.192], ["Si", 7.529, 3.228, 4.198], ["Si", 7.482, 6.278, 4.711], ["Si", 3.707, 6.277, 4.72], ["Si", 3.678, 8.765, 4.781], ["Si", 7.505, 8.81, 4.939], ["Co", 1.816, 7.61, 5.02], ["Si", 7.615, 11.551, 5.067], ["Co", 5.573, 7.607, 5.071], ["Si", 3.866, 11.401, 5.322], ["Co", 5.743, 12.601, 5.747], ["Co", 1.957, 12.603, 5.75], ["Si", 5.68, 0.543, 5.791], ["Si", 1.932, 0.496, 5.833], ["Si", 5.61, 3.217, 5.959], ["Si", 1.851, 3.227, 5.992], ["Co", 3.732, 4.476, 6.023], ["Co", 7.477, 4.473, 6.036], ["Si", 1.842, 5.742, 6.377], ["Si", 5.609, 5.707, 6.387], ["C", 3.816, 9.874, 6.406], ["C", 6.311, 9.075, 6.437], ["C", 4.901, 8.959, 6.477], ["C", 8.616, 10.932, 6.591], ["Si", 2.074, 9.376, 6.746], ["Si", 6.793, 10.784, 7.117], ["Co", 5.612, 7.694, 7.69], ["Si", 7.432, 0.231, 7.705], ["Si", 3.68, 0.2, 7.731], ["Co", 1.713, 7.515, 7.795], ["Si", 5.555, 1.957, 7.945], ["Si", 1.811, 1.995, 8.039], ["Si", 3.624, 3.936, 8.199], ["Si", 7.466, 3.927, 8.222], ["Co", 1.611, 11.494, 8.385], ["Co", 5.472, 11.568, 8.613], ["Si", 5.537, 5.769, 8.85], ["Si", 1.762, 5.598, 8.924], ["Si", 3.648, 7.473, 9.016], ["Si", 7.406, 7.468, 9.135], ["Co", 7.417, 1.826, 9.239], ["Co", 3.706, 1.855, 9.247], ["Si", 1.744, 9.286, 9.375], ["Si", 5.498, 9.361, 9.419], ["Co", 5.553, 3.587, 9.703], ["Si", 3.524, 11.204, 9.745], ["Si", 7.365, 11.21, 9.835], ["Co", 3.691, 5.321, 10.075], ["Co", 7.367, 5.318, 10.117], ["Si", 9.253, 13.016, 10.195], ["Si", 5.506, 13.086, 10.255], ["Si", 1.778, 1.472, 10.631], ["Si", 5.544, 1.393, 10.646], ["Co", 3.602, 9.065, 10.681], ["Co", 7.401, 9.094, 10.716], ["Si", 3.575, 3.269, 11.079], ["Si", 7.491, 3.256, 11.081], ["Si", 1.775, 5.127, 11.429], ["Co", 3.611, 12.777, 11.481], ["Si", 5.521, 5.213, 11.485], ["Co", 7.393, 12.76, 11.514], ["Si", 3.637, 7.0, 11.7], ["Si", 7.394, 7.007, 11.728], ["Si", 5.498, 8.847, 12.019], ["Si", 1.752, 8.834, 12.054], ["Co", 5.531, 3.037, 12.246], ["Co", 1.774, 3.002, 12.362], ["Si", 3.629, 10.652, 12.392], ["Si", 7.392, 10.648, 12.438], ["Si", 5.497, 12.489, 12.814], ["Si", 1.754, 12.492, 12.828], ["Co", 1.763, 6.743, 13.02], ["Co", 5.511, 6.787, 13.051], ["Si", 5.516, 0.916, 13.206], ["Si", 1.754, 0.886, 13.22], ["Si", 3.673, 2.758, 13.618], ["Si", 7.384, 2.765, 13.618], ["Co", 5.502, 10.385, 13.733], ["Co", 1.764, 10.392, 13.74], ["Si", 5.519, 4.641, 13.964], ["Si", 1.762, 4.634, 13.982], ["Si", 3.634, 6.476, 14.346], ["Si", 7.402, 6.485, 14.348], ["Co", 3.649, 0.637, 14.512], ["Co", 7.378, 0.648, 14.515], ["Si", 1.764, 8.301, 14.719], ["Si", 5.518, 8.315, 14.747]], "upper_crystal": {"fills_the_heights_above_A": 14.891, "vectors_A": [[-3.7586, 0.0, 0.0], [1.8794, -13.4211, 0.0], [0.0, 3.6842, 0.7443]], "atoms_A": [["Co", 13.034, 9.346, 18.984], ["Si", 11.155, 9.609, 17.682], ["Si", 7.396, 10.135, 15.077]]}}, "notes_on_the_results": {"doubts": ["Fewer than two of the independent searches ended on a form that r²SCAN puts within 0.03 J/m² of this one, so a lower one may well exist.", "In r²SCAN and PBEsol: a crystal's potential in the slab strays from its bulk's by over 0.15 eV somewhere, so the slab may be too short.", "Of the clean boundary. In r²SCAN, PBEsol and LAK: a crystal's potential in the slab strays from its bulk's by over 0.15 eV somewhere, so the slab may be too short."]}, "run_times": ["search for the boundary's low forms, on the learned potentials PET-MAD-XS and PET-MAD, 5 runs: 6,062 to 6,136 s each on 32 vCPUs (AMD EPYC).", "anneals by molecular dynamics, and relaxations with a learned potential, and not DFT (242 atoms): 476 s on one shared H100.", "r²SCAN relaxation of a form of the boundary, in our DFT code, 14 runs (242 atoms): 15 to 24 s each on one H100.", "r²SCAN single points of the grains' perfect crystals, in our DFT code (3 atoms): 8 s on one H200.", "r²SCAN relaxation of a form of the boundary, in our DFT code, 7 runs (242 atoms): 217 to 677 s each on 16 vCPUs (AMD EPYC, AMD EPYC 9755, Intel Xeon, Intel Xeon 6975P-C).", "r²SCAN relaxation of the clean boundary, in our DFT code (234 atoms): 9 s on one H200.", "relaxations of the guest in the perfect crystal's holes, on the learned potential PET-MAD (145 atoms): 310 s on 32 vCPUs (AMD EPYC).", "r²SCAN relaxation of the guest in the perfect crystal, in our DFT code, 8 runs (145 atoms): 11 to 16 s each on one H100.", "r²SCAN single point of the perfect supercell, in our DFT code, 2 runs (144 atoms): 8 to 59 s each on one H200.", "r²SCAN single point of the guest in the perfect crystal, in our DFT code, 4 runs (145 atoms): 69 to 75 s each on one H100.", "PBEsol relaxation of the bulk, in our DFT code (3 atoms): 7 s on 16 vCPUs (AMD EPYC).", "PBEsol single point of the guest in the perfect crystal, in our DFT code (145 atoms): 41 s on one H100.", "PBEsol single point of the perfect supercell, in our DFT code (144 atoms): 26 s on one H200.", "RPBE relaxation of the bulk, in our DFT code (3 atoms): 10 s on 16 vCPUs (AMD EPYC).", "RPBE single point of the guest in the perfect crystal, in our DFT code (145 atoms): 44 s on one H100.", "RPBE single point of the perfect supercell, in our DFT code (144 atoms): 36 s on one H200.", "r²SCAN single point of the bicrystal with its guests, in our DFT code (242 atoms): 92 s on one H100.", "r²SCAN single points of the grains' perfect crystals, in our DFT code (3 atoms): 17 s on one H100.", "PBEsol single point of the bicrystal with its guests, in our DFT code (242 atoms): 46 s on one H100.", "PBEsol single points of the grains' perfect crystals, in our DFT code (3 atoms): 12 s on one H100.", "RPBE single point of the bicrystal with its guests, in our DFT code (242 atoms): 52 s on one H100.", "RPBE single points of the grains' perfect crystals, in our DFT code (3 atoms): 12 s on one H100.", "r²SCAN single point of the bicrystal, in our DFT code (234 atoms): 55 s on one H100.", "PBEsol single point of the bicrystal, in our DFT code (234 atoms): 28 s on one H100.", "RPBE single point of the bicrystal, in our DFT code (234 atoms): 45 s on one H100.", "r²SCAN transmission in our DFT code, 2 runs (357 to 361 atoms): 184 to 198 s each on one H100.", "PBEsol transmission in our DFT code, 2 runs (357 to 361 atoms): 174 to 182 s each on one H100.", "LAK transmission in our DFT code, 2 runs (357 to 361 atoms): 200 to 226 s each on one H100.", "r²SCAN relaxation of the boundary with its guests taken out again, in our DFT code (234 atoms): 20 s on one H100."]}